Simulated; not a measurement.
{"series": "Cu adatoms at steps of Au", "what_changes": "the step", "about": "These values are gathered from the members' own records, and the series may have further members that aren't given here. A pair of members is compared in the methods that have both. The methods disagree on it if two put it in opposite orders, each by more than any stated margin, and it's otherwise too close to tell if one is within that margin. Signs are counted likewise. A percentage is null where the mean size is within the margin. Agreement between methods doesn't show that they're right.", "quantities": [{"quantity": "barrier for hopping along the step's foot, in eV", "methods_and_checks": ["Plane-wave PAW in the DFT code. Sites and paths were searched on a learned potential that was corrected to each member's first method, and were converged in every semilocal one, while any hybrid's values are single points. The steps lie only four to six rows apart, and wider terraces weren't tried. That, the slab's thinness and its k-mesh can each move a small value by a large part of itself. A barrier for hopping is the highest saddle on the lowest route that was found from the adatom's lowest site to a copy of it, less that site's energy. Against 5 measured barriers along steps, r²SCAN+rVV10's median error is 35% (0.27 eV), and against 10 measured Ehrlich–Schwoebel barriers it is 0.15 eV (120% of their mean size), with 0.68 eV the worst. PBEsol's are 39% and 136%, and RPBE's 30% and 98%. Always guessing the median measured value would err by 18% and 0.05 eV (44%), so both miss our marks. It was noticed afterwards that one measured descent probably counts from a trap at the step's brink. Counted so, r²SCAN+rVV10's median error falls to 0.10 eV (85%), which still misses. Real steps have kinks, at which descent can be easier."], "members": [{"member": "a B step (with a triangular microfacet) of Au(111)", "r²SCAN+rVV10": 0.255, "PBEsol": 0.266, "RPBE": 0.176}, {"member": "a close-packed step of Au(100)", "r²SCAN+rVV10": 0.563, "PBEsol": 0.594, "RPBE": 0.455}, {"member": "an A step (with a square microfacet) of Au(111)", "r²SCAN+rVV10": 0.587, "PBEsol": 0.622, "RPBE": 0.508}], "agreement": {"margin": 0.02, "all methods": {"on_each_member's_sign": {"agree": 3, "disagree": 0}, "on_each_pair's_order": {"agree": 3, "disagree": 0}}, "PBEsol against r²SCAN+rVV10": {"on_each_member's_sign": {"agree": 3, "disagree": 0}, "on_each_pair's_order": {"agree": 3, "disagree": 0}, "mean_difference": 0.0257, "mean_absolute_difference_as_percent_of_the_mean_size": 5.5, "mean_absolute_difference_in_changes_between_members_as_percent_of_their_mean_size": 7.2}, "RPBE against r²SCAN+rVV10": {"on_each_member's_sign": {"agree": 3, "disagree": 0}, "on_each_pair's_order": {"agree": 3, "disagree": 0}, "mean_difference": -0.0887, "mean_absolute_difference_as_percent_of_the_mean_size": 18.9, "mean_absolute_difference_in_changes_between_members_as_percent_of_their_mean_size": 8.7}}}, {"quantity": "Ehrlich–Schwoebel barrier, by a hop, in eV", "methods_and_checks": ["Plane-wave PAW in the DFT code. Sites and paths were searched on a learned potential that was corrected to each member's first method, and were converged in every semilocal one, while any hybrid's values are single points. The steps lie only four to six rows apart, and wider terraces weren't tried. That, the slab's thinness and its k-mesh can each move a small value by a large part of itself. An Ehrlich–Schwoebel barrier is the descent's saddle less that of the terrace's hop. Against 5 measured barriers along steps, r²SCAN+rVV10's median error is 35% (0.27 eV), and against 10 measured Ehrlich–Schwoebel barriers it is 0.15 eV (120% of their mean size), with 0.68 eV the worst. PBEsol's are 39% and 136%, and RPBE's 30% and 98%. Always guessing the median measured value would err by 18% and 0.05 eV (44%), so both miss our marks. It was noticed afterwards that one measured descent probably counts from a trap at the step's brink. Counted so, r²SCAN+rVV10's median error falls to 0.10 eV (85%), which still misses. Real steps have kinks, at which descent can be easier."], "members": [{"member": "a B step (with a triangular microfacet) of Au(111)", "r²SCAN+rVV10": 0.26, "PBEsol": 0.224, "RPBE": 0.149}, {"member": "a close-packed step of Au(100)", "r²SCAN+rVV10": 0.18, "PBEsol": 0.151, "RPBE": 0.078}, {"member": "an A step (with a square microfacet) of Au(111)", "r²SCAN+rVV10": 0.251, "PBEsol": 0.227, "RPBE": 0.133}], "agreement": {"margin": 0.02, "all methods": {"on_each_member's_sign": {"agree": 3, "disagree": 0}, "on_each_pair's_order": {"agree": 2, "disagree": 0, "too_close_to_tell": 1}}, "PBEsol against r²SCAN+rVV10": {"on_each_member's_sign": {"agree": 3, "disagree": 0}, "on_each_pair's_order": {"agree": 2, "disagree": 0, "too_close_to_tell": 1}, "mean_difference": -0.0297, "mean_absolute_difference_as_percent_of_the_mean_size": 12.9, "mean_absolute_difference_in_changes_between_members_as_percent_of_their_mean_size": 15.0}, "RPBE against r²SCAN+rVV10": {"on_each_member's_sign": {"agree": 3, "disagree": 0}, "on_each_pair's_order": {"agree": 2, "disagree": 0, "too_close_to_tell": 1}, "mean_difference": -0.11, "mean_absolute_difference_as_percent_of_the_mean_size": 47.9, "mean_absolute_difference_in_changes_between_members_as_percent_of_their_mean_size": 20.0}}}, {"quantity": "Ehrlich–Schwoebel barrier, by exchange, in eV", "methods_and_checks": ["Plane-wave PAW in the DFT code. Sites and paths were searched on a learned potential that was corrected to each member's first method, and were converged in every semilocal one, while any hybrid's values are single points. The steps lie only four to six rows apart, and wider terraces weren't tried. That, the slab's thinness and its k-mesh can each move a small value by a large part of itself. An Ehrlich–Schwoebel barrier is the descent's saddle less that of the terrace's hop. Against 5 measured barriers along steps, r²SCAN+rVV10's median error is 35% (0.27 eV), and against 10 measured Ehrlich–Schwoebel barriers it is 0.15 eV (120% of their mean size), with 0.68 eV the worst. PBEsol's are 39% and 136%, and RPBE's 30% and 98%. Always guessing the median measured value would err by 18% and 0.05 eV (44%), so both miss our marks. It was noticed afterwards that one measured descent probably counts from a trap at the step's brink. Counted so, r²SCAN+rVV10's median error falls to 0.10 eV (85%), which still misses. Real steps have kinks, at which descent can be easier."], "members": [{"member": "a B step (with a triangular microfacet) of Au(111)", "r²SCAN+rVV10": 0.018, "PBEsol": 0.068, "RPBE": 0.01}, {"member": "a close-packed step of Au(100)", "r²SCAN+rVV10": -0.417, "PBEsol": -0.356, "RPBE": -0.398}, {"member": "an A step (with a square microfacet) of Au(111)", "r²SCAN+rVV10": -0.024, "PBEsol": 0.019, "RPBE": -0.054}], "agreement": {"margin": 0.02, "all methods": {"on_each_member's_sign": {"agree": 1, "disagree": 0, "too_close_to_tell": 2}, "on_each_pair's_order": {"agree": 3, "disagree": 0}}, "PBEsol against r²SCAN+rVV10": {"on_each_member's_sign": {"agree": 1, "disagree": 0, "too_close_to_tell": 2}, "on_each_pair's_order": {"agree": 3, "disagree": 0}, "mean_difference": 0.0513, "mean_absolute_difference_as_percent_of_the_mean_size": 33.6, "mean_absolute_difference_in_changes_between_members_as_percent_of_their_mean_size": 4.1}, "RPBE against r²SCAN+rVV10": {"on_each_member's_sign": {"agree": 2, "disagree": 0, "too_close_to_tell": 1}, "on_each_pair's_order": {"agree": 3, "disagree": 0}, "mean_difference": -0.00633, "mean_absolute_difference_as_percent_of_the_mean_size": 12.4, "mean_absolute_difference_in_changes_between_members_as_percent_of_their_mean_size": 11.3}}}, {"quantity": "energy at the step's foot, from the terrace, in eV", "methods_and_checks": ["Plane-wave PAW in the DFT code. Sites and paths were searched on a learned potential that was corrected to each member's first method, and were converged in every semilocal one, while any hybrid's values are single points. The steps lie only four to six rows apart, and wider terraces weren't tried. That, the slab's thinness and its k-mesh can each move a small value by a large part of itself. It is negative where the step's foot binds the adatom more strongly than the terrace does. It wasn't checked against measurements."], "members": [{"member": "a B step (with a triangular microfacet) of Au(111)", "r²SCAN+rVV10": -0.659, "PBEsol": -0.632, "RPBE": -0.435}, {"member": "a close-packed step of Au(100)", "r²SCAN+rVV10": -0.176, "PBEsol": -0.171, "RPBE": -0.1}, {"member": "an A step (with a square microfacet) of Au(111)", "r²SCAN+rVV10": -0.803, "PBEsol": -0.774, "RPBE": -0.586}], "agreement": {"margin": 0.02, "all methods": {"on_each_member's_sign": {"agree": 3, "disagree": 0}, "on_each_pair's_order": {"agree": 3, "disagree": 0}}, "PBEsol against r²SCAN+rVV10": {"on_each_member's_sign": {"agree": 3, "disagree": 0}, "on_each_pair's_order": {"agree": 3, "disagree": 0}, "mean_difference": 0.0203, "mean_absolute_difference_as_percent_of_the_mean_size": 3.7, "mean_absolute_difference_in_changes_between_members_as_percent_of_their_mean_size": 3.8}, "RPBE against r²SCAN+rVV10": {"on_each_member's_sign": {"agree": 3, "disagree": 0}, "on_each_pair's_order": {"agree": 3, "disagree": 0}, "mean_difference": 0.172, "mean_absolute_difference_as_percent_of_the_mean_size": 31.6, "mean_absolute_difference_in_changes_between_members_as_percent_of_their_mean_size": 23.6}}}, {"quantity": "adsorption energy at the step's foot, in eV", "methods_and_checks": ["Plane-wave PAW in the DFT code. Sites and paths were searched on a learned potential that was corrected to each member's first method, and were converged in every semilocal one, while any hybrid's values are single points. The steps lie only four to six rows apart, and wider terraces weren't tried. That, the slab's thinness and its k-mesh can each move a small value by a large part of itself. An adsorption energy is from the clean slab and the free atom, and is negative where the atom binds. Against 26 measured adsorption energies of metal atoms, nearly all on metals, r²SCAN+rVV10's median error is 26% (0.53 eV; always guessing the measured median gives 15%), and it binds too strongly in 21. That misses our mark of 10%."], "members": [{"member": "a B step (with a triangular microfacet) of Au(111)", "r²SCAN+rVV10": -3.711, "PBEsol": -3.643, "RPBE": -2.611}, {"member": "a close-packed step of Au(100)", "r²SCAN+rVV10": -3.788, "PBEsol": -3.736, "RPBE": -2.706}, {"member": "an A step (with a square microfacet) of Au(111)", "r²SCAN+rVV10": -3.798, "PBEsol": -3.728, "RPBE": -2.725}], "agreement": {"margin": 0.02, "all methods": {"on_each_member's_sign": {"agree": 3, "disagree": 0}, "on_each_pair's_order": {"agree": 2, "disagree": 0, "too_close_to_tell": 1}}, "PBEsol against r²SCAN+rVV10": {"on_each_member's_sign": {"agree": 3, "disagree": 0}, "on_each_pair's_order": {"agree": 2, "disagree": 0, "too_close_to_tell": 1}, "mean_difference": 0.0633, "mean_absolute_difference_as_percent_of_the_mean_size": 1.7, "mean_absolute_difference_in_changes_between_members_as_percent_of_their_mean_size": 20.7}, "RPBE against r²SCAN+rVV10": {"on_each_member's_sign": {"agree": 3, "disagree": 0}, "on_each_pair's_order": {"agree": 2, "disagree": 0, "too_close_to_tell": 1}, "mean_difference": 1.08, "mean_absolute_difference_as_percent_of_the_mean_size": 28.8, "mean_absolute_difference_in_changes_between_members_as_percent_of_their_mean_size": 31.0}}}]}